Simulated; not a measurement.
{"formula": "PuB2", "space_group": "P6/mmm", "property": "electric field gradients and quadrupole couplings", "method": {"name": "r²SCAN", "program": "dft", "known_error": "In our tests on 74 crystals, none a known magnet or with a U, 83 quadrupole couplings lay typically 10% from the measured ones, but small ones can be far off, and in four salts with nearly degenerate d orbitals Fe's Mössbauer splittings were mostly 1.6 to 3 times too large."}, "notes": ["The gradients are for atoms at rest. Vzz is the tensor's principal value of largest size. A coupling is the size of eQVzz/h, for the isotope's tabulated quadrupole moment Q (Stone, IAEA, INDC(NDS)-0833, 2021).", "Spin–orbit coupling is left out, which can move the gradients at and beside Pu. In our tests it moved some heavy elements' by next to nothing, and Bi's in Bi₂Se₃ by over half.", "The gradients are those of the magnetic state, whose order, uneven filling of the orbitals or slight distortion can give a site a gradient or an asymmetry that the structure's symmetry forbids. Where it makes a site's atoms differ, the largest is given. An NQR line leaves out the hyperfine field of that order, which would split it.", "The remaining notes are on the crystal's structure and ground state.", "A partly filled 5f shell has several states in r²SCAN, and a calculation can end in one that is up to 0.1 eV per atom above the lowest, with another gap and another ranking of the magnetic orders. In our tests, r²SCAN's volumes for metals with moments on plutonium ran from 6% too small to 10% too large.", "The ground state's moments on plutonium are the spins alone, without the orbital moments that spin–orbit coupling brings. The real moments on plutonium, and their order, may be quite different, and in many such metals they vanish.", "DFT can miss strong correlation in the 5f bands of plutonium, so the real states at the Fermi level may be quite different.", "r²SCAN can give a metal moments that are too large, or that the real one lacks, and can choose the wrong order."], "caution": "The crystal's structure or ground state is in some doubt; see the notes after the results.", "values": {"sites": {"Pu": {"Vzz_1e21_V_per_m2": null}, "B": {"Vzz_1e21_V_per_m2": 0.55, "asymmetry": 0.34, "Vzz_axis": "along c", "isotope": "11B", "quadrupole_coupling_size_MHz": 0.539, "highest_NQR_line_MHz": 0.275}}}, "structure": {"cell": {"a": 3.184, "c": 4.03}, "sites": [["Pu", "1a", 0, 0, 0], ["B", "2d", "1/3", "2/3", 0.5]], "relaxed_in": "r²SCAN", "starting_structure": "a measured one from the Crystallography Open Database"}, "ground_state": {"method": "r²SCAN", "program": "dft", "energy_above_hull_meV_per_atom": 26, "magnetic_order": "antiferromagnetic"}, "notes_on_the_results": {"notes": ["In 10²¹ V/m², Vzz comes out as −46.7 (asymmetry 0.09) at Pu. That isn't given as a value, since the f shell may be partly filled, and this calculation can't be relied on for which of its orbitals are filled.", "By Löwdin's projections, B's p orbital along the axis of Vzz holds 0.75 electrons, and the two across it 0.80 each on average. These counts move charge from anions to cations, so they compare only between sites with like neighbours, and to about 0.03 electron. In our tests an imbalance of under 0.2 electron followed the gradient poorly.", "The remaining notes are on the crystal's structure and ground state.", "In its magnetic order, a distortion strains the crystal by up to 0.8%, which is averaged out in the structure that is given."]}, "run_times": {"this_property": ["r²SCAN single point with electric field gradients, 2 runs (6 atoms, spin-polarised): 38 s (2,464 k-points) and 74 s (5,200 k-points) on 16 vCPUs (AMD EPYC).", "r²SCAN single point (6 atoms, 1,188 k-points, spin-polarised): 68 s on 4 vCPUs (AMD EPYC).", "Together these used 34 vCPU-minutes."]}}